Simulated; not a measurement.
{"formula": "Cu2InAlTe4", "space_group": "I-4", "property": "point defect", "of": {"defect": "N on Te's site"}, "method": {"name": "r²SCAN+rVV10 supercell at one k-point, searched from several starting structures in PBEsol, corrected for its size, and set against HSE06's band edges", "program": "VASP 6.6.1, with our DFT code for the band edges and the permittivity, and pydefect 0.10.1 for the correction", "known_error": "Twenty-four acceptors' levels were 0.26 eV from measured ones on average, and mostly too deep; formation energies were 0.5 eV off for Schottky and Frenkel pairs, nearly all in halides, and a like calculation of neutral oxygen vacancies was 0.8 eV off."}, "notes": ["Charges from +1 to −1 were calculated, in a supercell of 48 atoms whose images lie 11.4 Å apart. There, at one mean-value k-point, away from Γ, VASP relaxed six defect structures with PBEsol, and then, with r²SCAN+rVV10, the best at each charge that the defect held. A relaxation stops, often at its first step in the second functional, once it is predicted to gain under 4 meV more in the first or 8 meV in the second, and that gain is counted. One that runs out of steps may have up to 50 meV left. The size correction (after Kumagai and Oba) uses a static permittivity of 11.6 to 11.9 by axis.", "N₂ is taken as no richer than at 1000 K and 1 bar, and all else is at 0 K.", "Only the nearest neighbours are listed, so longer bonds may be left out.", "The remaining notes are on the crystal's structure and ground state.", "r²SCAN+rVV10 puts Cu's and Ag's filled d levels too high, so such a compound's gap is typically 0.6 to 1.1 eV too narrow, and can close.", "With spin–orbit coupling a gap in r²SCAN+rVV10 is usually too narrow, so it needn't be nearer the real one than the gap without."], "structure": {"cell": {"a": 6.106, "c": 12.182}, "sites": [["Cu", "2a", 0, 0, 0], ["Cu", "2c", 0, 0.5, 0.25], ["In", "2b", 0, 0, 0.5], ["Al", "2d", 0, 0.5, 0.75], ["Te", "8g", 0.2286, 0.2372, 0.1303]], "relaxed_in": "r²SCAN+rVV10", "starting_structure": "a calculated one, made by putting other elements into a structure from the Materials Project or the Crystallography Open Database and relaxing it with the learned potential PET-OMat"}, "values": {"host_band_gap_eV": 1.55, "stable_charges": [0, -1], "transition_levels": [{"charges": "0/-1", "above_valence_band_eV": 0.05, "below_conduction_band_eV": 1.5, "kind": "shallow acceptor"}], "formation_energy_with_fermi_level_at_valence_band_top_eV": {"0": 3.83, "-1": 3.88}, "formation_energy_with_fermi_level_in_mid_gap_eV": 3.11, "growth_for_these_energies": {"favours_the_defect": "most", "chemical_potentials_from_elements_at_0_K_eV": {"N": -1.9, "Te": 0.0}, "in_equilibrium_with": ["solid CuInTe₂ from the Materials Project", "solid AlN from the Materials Project", "solid CuTe from the Materials Project"]}}, "ground_state": {"method": "r²SCAN+rVV10", "program": "our DFT code", "energy_above_hull_meV_per_atom": 2, "magnetic_order": "none"}, "notes_on_the_results": {"notes": ["Aligned by the mean electrostatic potential, HSE06's valence-band top lies 0.43 eV below r²SCAN+rVV10's, and its conduction-band bottom 0.13 eV above r²SCAN+rVV10's, whose gap is 0.99 eV with the supercell's settings. These values leave out spin–orbit coupling, which narrows the ground state's gap by 0.18 eV. Unless it is said below, a deep level stays put while those edges move, so its depth changes by that edge's shift.", "The level (0/−1) is shallow: no deeper state of its hole was found by a search that began in PBEsol, and a hydrogen-like model with a calculated band mass of 0.51 free-electron masses binds it by roughly 0.051 eV.", "At a charge of −1, it has 1 Al at 1.84 Å, 2 Cu at 1.97 Å and 1 In at 2.17 Å, where Te had 2 Cu at 2.57 Å, 1 Al at 2.64 Å and 1 In at 2.80 Å, and lies 0.3 Å off the site, and 2 Cu atoms have moved 0.8 Å towards the defect's site.", "These energies put the crystal 2 meV per atom above its competing phases of other formulas, which is within the functional's error, so it is taken as level with them, which narrows the chemical potentials' range or fixes them."]}, "run_times": {"this_property": ["Our DFT code, r²SCAN single point, 2 runs (8 atoms): 8 s (4×4×4 k-mesh) and 15 s (200 k-points) on 4 vCPUs (AMD EPYC).", "Our DFT code, r²SCAN single point with band energies, 3 runs (8 atoms): from 12 s (4×4×4 k-mesh, bands at 23 k-points) to 22 s (4×4×4 k-mesh, bands at 62 k-points) on 4 vCPUs (AMD EPYC), summing to 46 s.", "Our DFT code, HSE06 single point with band energies (8 atoms, 75 k-points, bands at 2 k-points): 67 s on 16 vCPUs (AMD EPYC).", "Our DFT code, r²SCAN DFPT Γ-point phonons, permittivity and Born charges with their ground state (8 atoms, 5×5×5 k-mesh, 7×7×7 k-mesh for the density and further k-points of its own for the field's response): 89 s on 16 vCPUs (AMD EPYC).", "pydefect, finite-size charge corrections, 5 runs: 2 s each on 4 vCPUs, summing to 10 s.", "Its runs, timed or not, include those on the perfect crystal, and any on an element, but not those behind its hull of competing phases."]}}